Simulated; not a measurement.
{"material": "amorphous SiO₂/largely crystalline HfO₂ with an oxide layer of 75% Ta and 25% Be", "family": "dipole layers between amorphous silica and largely crystalline hafnia", "design": {"dopant": "Ta", "codopant": "Be", "share": 25}, "added_cations_1e14_per_cm2": {"Be": 1.81, "Ta": 5.44}, "method": "Learned potentials made this structure. NEP89 quenched the two films, and PET-MAD relaxed them, and then, with every mass set to 25 u, melted the middle of the stack at 5000 K, held it at 3200 K for 4.5 ps, cooled it to 1400 K in 9 ps and then to 100 K, and relaxed it. r²SCAN at 500 eV (PAW, Γ point, dipole correction) then relaxed it for up to 12 steps, towards 0.12 eV/Å. Atoms tagged 0 stayed where the potentials put them, and those tagged 2 moved as one body. The undoped stacks' and crystalline oxides' values were calculated beforehand in the DFT code, with the same PAW files. A threshold shift is the vacuum step of a blank, which is the same stack with a layer of HfO₂, less this stack's.", "check_against_measurements": "This method missed its check: for six elements, differences between mean shifts were 0.32 V off, where 0.25 was allowed and predicting no change gives 0.44. That supports a large change's direction, and not its size. The other quantities are unchecked. No measured shift was compared for Be.", "limits": "There is no silicon channel, gate metal or fixed charge, and the layer was put at the interface by hand. The potentials have no explicit long-range electrostatics. PET-MAD's energies favour large dipoles more than r²SCAN's do, so it probably exaggerates differences between layers. The slab's free faces can set its gap. The melt's height is fixed by an assumed volume for each oxide, which the added thickness mostly repeats.", "note": "This is one small glass. Its step scatters from glass to glass by 0.6 to 1.2 V, depending on the layer, so only the mean of many is a prediction. A state's shares are as the DFT code divides it among the atoms, and another division would give other shares.", "zero_of_the_shifts": "The blank only adds HfO₂ to HfO₂, which should shift nothing, yet its vacuum step lies 0.26 ± 0.05 V from that of the stack with no layer, for an unknown cause. So the zero of these shifts is unsure by about that much, and those from the blank were mostly more negative than the measured ones. This layer's mean shift is negative from the blank and positive from the stack with no layer, so the calculation doesn't show which way it moves a threshold.", "threshold_shift_of_all_cells_V": {"mean": -0.051, "standard_error": 0.069, "cells": 128, "mean_from_the_stack_with_no_layer": 0.214}, "r2SCAN": {"vacuum_step_hafnia_less_silica_eV": -0.774, "slab_gap_eV": 3.773, "highest_filled_state_shares": {"O": 0.95, "Si": 0.0, "Hf": 0.05, "Be": 0.0, "Ta": 0.0}, "lowest_empty_state_shares": {"O": 0.44, "Si": 0.2, "Hf": 0.06, "Be": 0.0, "Ta": 0.3}, "threshold_shift_V": -0.834, "largest_force_left_eV_per_angstrom": 0.092, "dopants": {"Be": {"effective_coordination_number": 2.97, "oxygen_bond_angstrom": 1.549, "share_of_its_oxygens_on_Si": 0.6, "share_of_its_oxygens_on_Hf": 0.0}, "Ta": {"effective_coordination_number": 4.73, "oxygen_bond_angstrom": 1.919, "share_of_its_oxygens_on_Si": 0.24, "share_of_its_oxygens_on_Hf": 0.56}}, "Si_O_Si_bridges": 42, "oxygens_on_one_Si": 11, "O_O_bonds": 0}, "structure_from_the_learned_potentials": {"cell_angstrom": [10.5, 10.5, 29.0], "elements": "O O O Si O Si O Si O O O Si Si O Si O Si O O Si O O O Si Si O O O Si Si O Si O Si O Si O Si O Si O O Si O Si O O O O Si O O O O O O O O O O Si O Si O Si O O O O O Si O Hf Hf O Hf O O O O O O Hf O Hf Hf O Hf O Hf O O O O O Hf Hf Hf O O Hf O Hf O O O O Hf Hf O O O Hf O O O Hf O O Hf O O O Hf O O O O O O Hf O Hf O O O Hf O O Hf O O Hf O O O O Be Ta Ta O Ta O Ta O O Ta O O O O O O O O Ta O O Be", "tags": "1110100110100011111010010000001110010101011001001011010100111100100011102221121221221211112211121112121211212121221211222122212121112122121212211111111111111111111111111", "positions_angstrom": [[2.623, 5.692, 9.832], [2.623, 5.32, 12.586], [4.402, 0.43, 9.637], [3.048, 6.274, 8.346], [5.65, 5.682, 9.604], [3.704, 4.766, 5.88], [3.866, 1.414, 7.391], [7.828, 1.49, 11.28], [2.933, 1.452, 15.261], [5.513, 8.206, 5.266], [10.218, 5.418, 15.455], [8.765, 9.824, 6.198], [5.03, 0.634, 8.208], [2.208, 0.648, 5.442], [3.101, 1.157, 10.314], [3.542, 1.408, 11.81], [5.644, 7.154, 8.907], [8.76, 8.083, 10.91], [8.382, 1.637, 9.763], [8.962, 6.721, 6.39], [2.381, 7.764, 11.437], [8.94, 5.704, 7.669], [10.147, 10.12, 5.354], [1.379, 8.388, 12.596], [7.987, 1.631, 8.185], [7.657, 6.452, 5.419], [0.04, 3.918, 8.826], [5.44, 9.821, 7.316], [5.764, 9.775, 5.709], [8.961, 4.293, 8.466], [5.41, 7.063, 16.286], [7.226, 7.819, 11.347], [0.409, 1.529, 8.51], [3.611, 1.467, 5.79], [2.461, 5.691, 5.277], [3.621, 9.181, 14.317], [8.666, 0.412, 7.388], [10.11, 2.971, 12.378], [1.766, 6.825, 7.524], [0.78, 0.008, 8.853], [6.324, 6.992, 7.463], [8.017, 4.487, 9.792], [2.59, 6.195, 11.318], [6.371, 1.542, 8.258], [6.106, 6.777, 5.858], [8.53, 2.654, 12.197], [8.414, 3.063, 7.536], [5.112, 5.533, 5.454], [1.938, 0.036, 9.982], [1.471, 6.856, 5.915], [6.294, 8.157, 10.02], [9.988, 9.79, 9.484], [4.819, 0.511, 5.114], [0.346, 9.32, 11.869], [8.879, 8.308, 6.794], [5.964, 3.984, 11.581], [3.632, 4.993, 7.501], [3.628, 3.132, 5.468], [2.164, 9.494, 13.544], [0.358, 2.569, 11.02], [9.539, 9.472, 10.968], [6.312, 1.209, 11.528], [1.202, 9.896, 5.86], [1.726, 8.403, 5.381], [6.721, 5.017, 10.658], [1.096, 9.805, 7.465], [4.09, 7.516, 8.544], [7.354, 10.024, 5.382], [10.421, 4.519, 12.779], [2.492, 2.563, 9.637], [0.87, 2.716, 9.5], [10.402, 6.494, 5.648], [4.119, 9.341, 23.452], [9.376, 9.336, 23.464], [5.266, 0.588, 23.886], [2.877, 9.179, 19.792], [1.574, 4.057, 20.181], [0.34, 2.336, 22.068], [1.879, 7.52, 20.316], [5.591, 5.84, 22.067], [5.262, 4.091, 23.881], [4.67, 1.836, 19.164], [4.115, 5.838, 23.452], [8.122, 2.336, 21.881], [6.05, 0.399, 18.536], [1.457, 0.588, 22.35], [6.855, 4.001, 20.24], [1.955, 7.716, 16.968], [3.299, 4.329, 17.795], [7.731, 5.75, 19.696], [0.343, 9.338, 22.069], [8.117, 5.84, 21.881], [2.314, 1.772, 17.95], [4.174, 4.239, 20.001], [1.234, 6.134, 18.146], [1.452, 7.587, 22.346], [5.361, 3.691, 18.38], [2.888, 2.494, 19.8], [4.754, 9.426, 19.177], [2.826, 0.593, 23.825], [0.956, 0.63, 14.533], [0.019, 7.582, 23.88], [2.694, 5.66, 19.645], [5.262, 7.588, 23.883], [6.967, 2.342, 18.121], [7.123, 0.735, 20.201], [8.08, 0.588, 23.843], [5.618, 7.624, 18.32], [4.116, 2.338, 23.454], [1.939, 0.549, 20.154], [2.865, 5.835, 21.863], [6.207, 5.571, 18.298], [1.453, 4.086, 22.347], [2.871, 9.349, 21.864], [9.989, 1.756, 19.329], [5.597, 9.341, 22.073], [8.225, 2.412, 19.744], [9.072, 4.348, 18.959], [2.822, 4.089, 23.82], [9.374, 2.334, 23.464], [0.337, 5.835, 22.064], [0.067, 8.014, 16.43], [8.077, 7.589, 23.838], [6.707, 4.089, 22.363], [0.019, 4.085, 23.882], [0.399, 0.907, 16.311], [2.869, 2.336, 21.864], [7.94, 8.663, 15.423], [2.823, 7.59, 23.815], [8.732, 6.782, 18.07], [0.59, 0.594, 18.247], [3.578, 7.26, 18.452], [9.371, 5.834, 23.463], [4.687, 2.993, 16.35], [8.076, 4.087, 23.837], [8.126, 9.346, 21.882], [10.206, 5.118, 17.484], [0.023, 0.585, 23.884], [4.6, 10.369, 14.01], [6.711, 0.589, 22.367], [1.738, 9.339, 18.163], [5.596, 2.338, 22.074], [6.706, 7.589, 22.364], [0.799, 3.579, 17.085], [5.19, 2.515, 13.541], [6.976, 8.692, 12.69], [2.038, 3.905, 14.817], [5.542, 3.924, 13.04], [2.556, 3.072, 16.5], [8.822, 8.465, 17.133], [4.227, 7.817, 13.641], [0.998, 5.318, 14.127], [2.583, 6.286, 15.451], [4.421, 6.423, 14.904], [5.282, 5.078, 14.056], [9.473, 9.828, 18.138], [7.929, 9.839, 13.961], [0.818, 7.178, 13.461], [6.997, 0.782, 14.55], [5.425, 0.428, 16.641], [3.168, 8.89, 15.82], [6.62, 7.395, 20.114], [9.766, 10.094, 14.155], [6.982, 9.034, 17.859], [8.629, 0.081, 11.772], [4.99, 1.417, 15.141], [7.157, 6.244, 11.644], [0.263, 2.108, 13.559], [5.014, 1.634, 12.203]]}, "structure_after_r2SCAN": {"cell_angstrom": [10.5, 10.5, 29.0], "elements": "O O O Si O Si O Si O O O Si Si O Si O Si O O Si O O O Si Si O O O Si Si O Si O Si O Si O Si O Si O O Si O Si O O O O Si O O O O O O O O O O Si O Si O Si O O O O O Si O Hf Hf O Hf O O O O O O Hf O Hf Hf O Hf O Hf O O O O O Hf Hf Hf O O Hf O Hf O O O O Hf Hf O O O Hf O O O Hf O O Hf O O O Hf O O O O O O Hf O Hf O O O Hf O O Hf O O Hf O O O O Be Ta Ta O Ta O Ta O O Ta O O O O O O O O Ta O O Be", "tags": "1110100110100011111010010000001110010101011001001011010100111100100011102221121221221211112211121112121211212121221211222122212121112122121212211111111111111111111111111", "positions_angstrom": [[2.629, 5.622, 9.801], [2.572, 5.007, 12.54], [4.384, 0.411, 9.623], [3.048, 6.274, 8.346], [5.637, 5.604, 9.577], [3.704, 4.766, 5.88], [3.866, 1.414, 7.391], [7.862, 1.295, 11.284], [3.035, 1.183, 15.307], [5.513, 8.206, 5.266], [10.28, 5.082, 15.558], [8.765, 9.824, 6.198], [5.03, 0.634, 8.208], [2.208, 0.648, 5.442], [3.094, 1.117, 10.34], [3.572, 1.309, 11.834], [5.635, 7.094, 8.915], [8.746, 7.914, 10.832], [8.377, 1.555, 9.766], [8.962, 6.721, 6.39], [2.425, 7.523, 11.549], [8.94, 5.704, 7.669], [10.147, 10.12, 5.354], [1.396, 8.129, 12.685], [7.987, 1.631, 8.185], [7.657, 6.452, 5.419], [0.04, 3.918, 8.826], [5.44, 9.821, 7.316], [5.764, 9.775, 5.709], [8.961, 4.293, 8.466], [5.475, 6.708, 16.36], [7.23, 7.68, 11.348], [0.39, 1.492, 8.545], [3.611, 1.467, 5.79], [2.461, 5.691, 5.277], [3.665, 8.895, 14.368], [8.666, 0.412, 7.388], [10.102, 2.781, 12.424], [1.766, 6.825, 7.524], [0.78, -0.029, 8.875], [6.324, 6.992, 7.463], [8.007, 4.44, 9.785], [2.596, 5.962, 11.333], [6.371, 1.542, 8.258], [6.106, 6.777, 5.858], [8.527, 2.441, 12.25], [8.414, 3.063, 7.536], [5.112, 5.533, 5.454], [1.927, -0.002, 10.016], [1.471, 6.856, 5.915], [6.271, 8.066, 10.058], [10.032, 9.668, 9.49], [4.819, 0.511, 5.114], [0.353, 8.985, 11.875], [8.879, 8.308, 6.794], [5.951, 3.821, 11.542], [3.632, 4.993, 7.501], [3.628, 3.132, 5.468], [2.207, 9.257, 13.589], [0.319, 2.533, 11.018], [9.581, 9.269, 10.953], [6.348, 0.978, 11.516], [1.202, 9.896, 5.86], [1.726, 8.403, 5.381], [6.682, 4.9, 10.644], [1.096, 9.805, 7.465], [4.09, 7.516, 8.544], [7.354, 10.024, 5.382], [10.37, 4.305, 12.912], [2.474, 2.525, 9.677], [0.85, 2.696, 9.515], [10.402, 6.494, 5.648], [4.214, 8.88, 23.529], [9.471, 8.875, 23.541], [5.361, 0.127, 23.963], [2.957, 8.739, 19.863], [1.678, 3.618, 20.242], [0.435, 1.875, 22.144], [1.959, 7.077, 20.39], [5.686, 5.379, 22.144], [5.357, 3.63, 23.958], [4.762, 1.428, 19.192], [4.21, 5.377, 23.528], [8.217, 1.876, 21.958], [6.134, -0.009, 18.57], [1.552, 0.127, 22.426], [6.947, 3.564, 20.314], [2.022, 7.341, 17.035], [3.392, 4.024, 17.816], [7.811, 5.318, 19.772], [0.438, 8.877, 22.146], [8.212, 5.379, 21.957], [2.402, 1.43, 18.022], [4.256, 3.801, 20.036], [1.312, 5.755, 18.217], [1.547, 7.126, 22.422], [5.459, 3.28, 18.424], [2.996, 2.052, 19.896], [4.832, 9.036, 19.238], [2.921, 0.132, 23.901], [1.059, 0.43, 14.548], [0.114, 7.122, 23.956], [2.77, 5.234, 19.702], [5.357, 7.128, 23.959], [7.078, 1.934, 18.182], [7.206, 0.3, 20.243], [8.175, 0.128, 23.919], [5.699, 7.214, 18.414], [4.212, 1.877, 23.531], [2.032, 0.114, 20.218], [2.96, 5.374, 21.939], [6.296, 5.159, 18.372], [1.548, 3.625, 22.424], [2.966, 8.888, 21.941], [10.085, 1.334, 19.389], [5.692, 8.88, 22.149], [8.313, 1.979, 19.816], [9.158, 3.938, 19.04], [2.917, 3.628, 23.897], [9.469, 1.873, 23.54], [0.432, 5.374, 22.14], [0.141, 7.625, 16.499], [8.172, 7.128, 23.914], [6.802, 3.628, 22.44], [0.114, 3.624, 23.958], [0.513, 0.632, 16.339], [2.964, 1.875, 21.94], [8.055, 8.401, 15.452], [2.918, 7.129, 23.891], [8.798, 6.4, 18.145], [0.695, 0.221, 18.272], [3.654, 6.888, 18.541], [9.466, 5.373, 23.54], [4.796, 2.663, 16.411], [8.171, 3.626, 23.914], [8.221, 8.885, 21.958], [10.266, 4.759, 17.577], [0.118, 0.124, 23.961], [4.656, 10.082, 14.06], [6.806, 0.128, 22.443], [1.8, 8.943, 18.24], [5.691, 1.878, 22.15], [6.802, 7.128, 22.441], [0.866, 3.232, 17.159], [5.31, 2.256, 13.567], [7.062, 8.519, 12.724], [2.047, 3.592, 14.888], [5.589, 3.676, 13.025], [2.619, 2.757, 16.582], [8.885, 8.085, 17.172], [4.277, 7.535, 13.696], [1.039, 5.037, 14.218], [2.651, 5.961, 15.48], [4.487, 6.129, 14.952], [5.322, 4.815, 14.042], [9.541, 9.49, 18.094], [8.042, 9.608, 14.007], [0.872, 6.929, 13.583], [7.114, 0.546, 14.606], [5.537, 0.106, 16.655], [3.198, 8.563, 15.859], [6.687, 6.955, 20.202], [9.874, 9.87, 14.166], [7.047, 8.62, 17.918], [8.704, -0.098, 11.752], [5.095, 1.129, 15.174], [7.102, 6.113, 11.653], [0.317, 1.84, 13.505], [5.065, 1.42, 12.215]]}, "run_times": ["melt and quench of 2 cells with the learned potential PET-MAD, 64 runs (169 atoms): 2,091 to 5,476 s each on 4 vCPUs (AMD EPYC, Intel Xeon).", "r²SCAN relaxation, 128 runs (169 atoms): 141 to 1,250 s each on 16 vCPUs (AMD EPYC, Intel Xeon).", "HSE06 single point, 4 runs (169 atoms): 439 to 1,078 s each on 16 vCPUs (AMD EPYC, Intel Xeon)."]}